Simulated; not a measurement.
{"material": "amorphous SiO₂/largely crystalline HfO₂ with an oxide layer of 50% Tb and 50% Ti", "family": "dipole layers between amorphous silica and largely crystalline hafnia", "design": {"dopant": "Tb", "codopant": "Ti", "share": 50}, "added_cations_1e14_per_cm2": {"Tb": 3.63, "Ti": 3.63}, "method": "Learned potentials made this structure. NEP89 quenched the two films, and PET-MAD relaxed them, and then, with every mass set to 25 u, melted the middle of the stack at 5000 K, held it at 3200 K for 4.5 ps, cooled it to 1400 K in 9 ps and then to 100 K, and relaxed it. r²SCAN in our DFT code at 500 eV (PAW, Γ point, dipole correction) then relaxed it for up to 12 steps, towards 0.12 eV/Å. Atoms tagged 0 stayed where the potentials put them, and those tagged 2 moved as one body. The undoped stacks' and crystalline oxides' values were calculated beforehand in our DFT code, with the same PAW files. A threshold shift is the vacuum step of a blank, which is the same stack with a layer of HfO₂, less this stack's. The learned potential is poor for open 4f shells, so it melted Y in place of Tb, and only the DFT relaxation tells the two apart. There Tb is trivalent, with its 4f electrons held in the core, so their levels are left out of the gap.", "check_against_measurements": "This method missed its check: for six elements, differences between mean shifts were 0.32 V off, where 0.25 was allowed and predicting no change gives 0.44. That supports a large change's direction, and not its size. The other quantities are unchecked. No measured shift was compared for Tb. Measured with Ti alone, in other stacks: about +0.25 V for 1 nm of its oxide (Maeng et al., Applied Physics Letters 96, 082905, 2010).", "limits": "There is no silicon channel, gate metal or fixed charge, and the layer was put at the interface by hand. The potentials have no explicit long-range electrostatics. PET-MAD's energies favour large dipoles more than r²SCAN's do, so it probably exaggerates differences between layers. The slab's free faces can set its gap. The melt's height is fixed by an assumed volume for each oxide, which the added thickness mostly repeats.", "note": "This is one small glass. Its step scatters from glass to glass by 0.6 to 1.2 V, depending on the layer, so only the mean of many is a prediction. A state's shares are as our DFT code divides it among the atoms, and another division would give other shares.", "caution": "Some of these results are doubtful; see the notes after them.", "zero_of_the_shifts": "The blank only adds HfO₂ to HfO₂, which should shift nothing, yet its vacuum step lies 0.26 ± 0.05 V from that of the stack with no layer, for an unknown cause. So the zero of these shifts is unsure by about that much, and those from the blank were mostly more negative than the measured ones. This layer's mean shift is negative from the blank and positive from the stack with no layer, so the calculation doesn't show which way it moves a threshold.", "threshold_shift_of_all_cells_V": {"mean": -0.234, "standard_error": 0.068, "cells": 128, "mean_from_the_stack_with_no_layer": 0.031}, "r2SCAN": {"vacuum_step_hafnia_less_silica_eV": -1.811, "slab_gap_eV": 3.011, "highest_filled_state_shares": {"Si": 0.02, "O": 0.94, "Hf": 0.01, "Ti": 0.01, "Tb": 0.02}, "lowest_empty_state_shares": {"Si": 0.01, "O": 0.21, "Hf": 0.01, "Ti": 0.76, "Tb": 0.01}, "threshold_shift_V": -0.164, "largest_force_left_eV_per_angstrom": 0.098, "dopants": {"Tb": {"effective_coordination_number": 5.07, "oxygen_bond_angstrom": 2.269, "share_of_its_oxygens_on_Si": 0.48, "share_of_its_oxygens_on_Hf": 0.48}, "Ti": {"effective_coordination_number": 4.59, "oxygen_bond_angstrom": 1.888, "share_of_its_oxygens_on_Si": 0.3, "share_of_its_oxygens_on_Hf": 0.6}}, "Si_O_Si_bridges": 41, "oxygens_on_one_Si": 14, "O_O_bonds": 0}, "structure_from_the_learned_potentials": {"cell_angstrom": [10.5, 10.5, 29.0], "elements": "Si Si O O O Si O Si Si O O Si O O Si O O O O O O Si O O Si Si Si Si O O O Si O O O O Si O Si O O O O O Si O O O Si O O Si O Si O O Si O O O Si O Si O O O O O Si O Si O O O O Hf O Hf O Hf O O Hf O Hf Hf O O Hf O O O Hf O Hf O Hf O O O Hf O Hf O Hf Hf O Hf O O O O O O O O O O O O Hf O O O O Hf Hf O O Hf O O O Hf Hf Hf O Hf O O Hf O O O Ti Tb O O O Tb O O O O Ti O O Ti O O Tb O Ti O O Tb", "tags": "0110110001000111101101101011110110011101111111001001001110100000110001002121111122221222211212122111112211122121112121212212121212222122211122111111111111111111111111", "positions_angstrom": [[5.265, 9.789, 6.201], [7.433, 5.844, 9.198], [1.477, 5.427, 13.847], [4.364, 3.748, 6.606], [8.486, 5.296, 10.338], [0.047, 5.025, 13.267], [2.082, 4.79, 7.256], [4.171, 7.804, 8.214], [0.012, 1.104, 6.928], [2.459, 8.896, 11.803], [4.382, 6.175, 7.934], [0.307, 8.926, 5.936], [2.952, 1.602, 7.411], [9.153, 8.835, 16.44], [8.633, 9.312, 11.054], [7.409, 4.795, 18.166], [5.284, 8.746, 13.142], [5.263, 8.869, 7.578], [9.677, 2.857, 10.678], [9.129, 0.361, 11.006], [6.665, 4.502, 8.727], [3.282, 9.497, 10.56], [1.817, 2.926, 9.162], [0.81, 10.486, 6.04], [8.529, 1.87, 11.235], [8.231, 9.89, 6.173], [8.349, 7.353, 13.241], [5.712, 9.982, 12.153], [3.096, 10.246, 14.319], [9.16, 8.37, 12.288], [0.596, 0.721, 8.426], [6.587, 4.09, 15.323], [8.86, 0.978, 15.118], [3.448, 6.298, 5.565], [4.139, 8.991, 5.275], [7.063, 9.534, 11.403], [2.556, 2.1, 15.602], [7.197, 2.257, 10.382], [2.056, 1.378, 8.744], [3.755, 7.771, 14.991], [9.136, 8.462, 9.76], [9.391, 6.181, 13.846], [6.388, 6.846, 9.866], [5.674, 0.914, 12.913], [9.844, 4.421, 10.316], [5.25, 4.02, 10.817], [1.498, 8.148, 5.145], [10.365, 4.466, 8.733], [8.914, 2.475, 14.318], [6.758, 9.815, 5.515], [2.825, 8.132, 7.356], [6.097, 3.271, 9.672], [8.307, 6.558, 8.026], [2.994, 7.885, 5.748], [3.762, 8.116, 9.75], [2.631, 0.22, 9.719], [5.254, 1.79, 14.214], [8.932, 0.849, 6.565], [0.906, 8.692, 14.289], [9.318, 9.075, 5.247], [3.603, 5.219, 6.826], [0.397, 2.699, 6.817], [4.455, 2.186, 7.212], [5.073, 0.924, 6.375], [6.061, 3.213, 14.053], [0.126, 5.031, 11.63], [5.297, 2.321, 8.611], [10.45, 8.149, 7.355], [1.056, 3.74, 7.926], [4.655, 10.184, 10.988], [9.045, 8.014, 8.184], [8.076, 9.159, 7.606], [2.128, 5.74, 23.795], [6.781, 5.729, 15.349], [9.123, 5.74, 23.792], [9.245, 8.795, 18.577], [8.127, 3.473, 15.446], [4.062, 6.007, 19.713], [0.368, 7.675, 18.285], [7.402, 0.83, 19.699], [9.116, 2.93, 23.851], [2.122, 0.489, 23.801], [0.374, 1.781, 23.429], [0.378, 0.528, 21.845], [7.534, 9.929, 15.842], [9.13, 9.619, 22.332], [9.128, 0.491, 23.803], [0.373, 3.254, 22.043], [3.875, 7.029, 23.427], [2.098, 10.036, 20.186], [4.2, 7.256, 18.061], [5.625, 8.179, 23.854], [7.498, 6.065, 19.779], [5.621, 0.489, 23.788], [0.296, 6.087, 19.648], [7.383, 0.522, 21.845], [2.126, 4.367, 22.324], [9.109, 4.628, 20.224], [2.492, 1.936, 19.415], [0.415, 2.609, 18.235], [5.796, 3.484, 18.435], [5.451, 1.833, 19.607], [9.12, 4.365, 22.325], [7.361, 5.776, 21.845], [9.098, 3.445, 18.567], [3.89, 0.464, 19.72], [10.494, 10.406, 18.113], [5.618, 4.369, 22.328], [2.128, 2.932, 23.852], [9.15, 7.234, 20.082], [2.125, 8.182, 23.853], [8.987, 9.927, 20.21], [2.249, 6.919, 19.712], [5.504, 3.752, 16.471], [7.38, 8.5, 22.042], [4.403, 9.92, 18.105], [5.62, 5.737, 23.806], [5.761, 9.821, 20.178], [3.863, 0.52, 21.84], [9.18, 1.928, 20.001], [5.626, 9.611, 22.324], [5.618, 2.93, 23.852], [5.744, 0.72, 15.412], [3.876, 8.496, 22.034], [7.402, 10.047, 17.995], [3.87, 1.78, 23.421], [4.028, 9.808, 16.052], [3.872, 3.244, 22.027], [5.774, 4.634, 20.187], [7.374, 7.029, 23.429], [0.378, 8.5, 22.032], [0.38, 5.777, 21.84], [7.368, 3.25, 22.033], [0.523, 0.953, 19.67], [0.378, 7.033, 23.423], [2.127, 9.618, 22.326], [3.879, 5.773, 21.843], [5.814, 8.522, 18.448], [4.691, 5.938, 13.655], [3.875, 4.34, 18.547], [7.371, 1.783, 23.423], [9.13, 8.179, 23.855], [5.773, 7.157, 19.984], [7.48, 2.26, 18.186], [2.245, 7.587, 17.809], [3.068, 5.328, 15.19], [2.401, 3.529, 16.436], [5.873, 8.696, 16.224], [3.185, 1.088, 16.688], [8.692, 6.37, 16.363], [1.662, 4.452, 19.91], [2.231, 9.093, 16.788], [7.614, 7.415, 18.085], [3.723, 2.369, 14.44], [2.514, 8.697, 13.671], [7.683, 8.202, 14.517], [2.012, 6.177, 16.852], [5.64, 7.328, 14.339], [1.128, 1.613, 15.09], [8.314, 2.086, 12.847], [0.52, 10.213, 15.84], [6.972, 6.676, 12.734], [2.136, 3.444, 18.425], [9.971, 5.235, 17.882], [10.067, 3.58, 13.89], [5.278, 6.014, 11.453]]}, "structure_after_r2SCAN": {"cell_angstrom": [10.5, 10.5, 29.0], "elements": "Si Si O O O Si O Si Si O O Si O O Si O O O O O O Si O O Si Si Si Si O O O Si O O O O Si O Si O O O O O Si O O O Si O O Si O Si O O Si O O O Si O Si O O O O O Si O Si O O O O Hf O Hf O Hf O O Hf O Hf Hf O O Hf O O O Hf O Hf O Hf O O O Hf O Hf O Hf Hf O Hf O O O O O O O O O O O O Hf O O O O Hf Hf O O Hf O O O Hf Hf Hf O Hf O O Hf O O O Ti Tb O O O Tb O O O O Ti O O Ti O O Tb O Ti O O Tb", "tags": "0110110001000111101101101011110110011101111111001001001110100000110001002121111122221222211212122111112211122121112121212212121212222122211122111111111111111111111111", "positions_angstrom": [[5.265, 9.789, 6.201], [7.445, 5.841, 9.193], [1.585, 5.62, 13.75], [4.364, 3.748, 6.606], [8.497, 5.322, 10.349], [0.182, 5.183, 13.129], [2.082, 4.79, 7.256], [4.171, 7.804, 8.214], [0.012, 1.104, 6.928], [2.535, 8.904, 11.784], [4.382, 6.175, 7.934], [0.307, 8.926, 5.936], [2.952, 1.602, 7.411], [9.41, 9.091, 16.265], [8.733, 9.431, 10.967], [7.688, 5.111, 17.922], [5.516, 9.099, 13.226], [5.263, 8.869, 7.578], [9.777, 2.963, 10.721], [9.269, 0.461, 10.904], [6.665, 4.502, 8.727], [3.326, 9.503, 10.527], [1.821, 2.927, 9.16], [0.81, 10.486, 6.04], [8.625, 1.944, 11.168], [8.231, 9.89, 6.173], [8.464, 7.478, 13.118], [5.826, 10.174, 12.038], [3.061, 10.376, 14.227], [9.272, 8.534, 12.221], [0.596, 0.721, 8.426], [6.77, 4.286, 15.113], [9.105, 1.175, 15.01], [3.448, 6.298, 5.565], [4.139, 8.991, 5.275], [7.17, 9.706, 11.297], [2.777, 2.349, 15.406], [7.294, 2.294, 10.305], [2.056, 1.378, 8.744], [3.955, 7.962, 14.912], [9.19, 8.49, 9.734], [9.488, 6.284, 13.677], [6.411, 6.872, 9.829], [5.729, 1.19, 12.611], [9.892, 4.507, 10.301], [5.273, 3.982, 10.816], [1.498, 8.148, 5.145], [10.365, 4.466, 8.733], [9.088, 2.634, 14.172], [6.758, 9.815, 5.515], [2.825, 8.132, 7.356], [6.124, 3.26, 9.657], [8.307, 6.558, 8.026], [2.994, 7.885, 5.748], [3.766, 8.092, 9.749], [2.647, 0.227, 9.72], [5.439, 2.043, 13.956], [8.932, 0.849, 6.565], [1.02, 8.677, 14.285], [9.318, 9.075, 5.247], [3.603, 5.219, 6.826], [0.397, 2.699, 6.817], [4.455, 2.186, 7.212], [5.073, 0.924, 6.375], [6.23, 3.477, 13.808], [0.271, 5.207, 11.494], [5.297, 2.321, 8.611], [10.45, 8.149, 7.355], [1.056, 3.74, 7.926], [4.732, 10.145, 10.893], [9.045, 8.014, 8.184], [8.076, 9.159, 7.606], [2.44, 6.07, 23.58], [6.926, 5.922, 15.186], [9.436, 6.07, 23.576], [9.544, 9.09, 18.382], [8.295, 3.662, 15.251], [4.344, 6.294, 19.516], [0.68, 8.003, 18.126], [7.709, 1.142, 19.486], [9.429, 3.26, 23.636], [2.435, 0.819, 23.586], [0.687, 2.111, 23.214], [0.691, 0.858, 21.63], [7.792, 10.145, 15.681], [9.443, 9.949, 22.116], [9.441, 0.821, 23.588], [0.686, 3.584, 21.828], [4.188, 7.359, 23.212], [2.401, 10.366, 19.973], [4.498, 7.539, 17.889], [5.938, 8.509, 23.639], [7.783, 6.372, 19.569], [5.934, 0.819, 23.572], [0.604, 6.402, 19.436], [7.696, 0.852, 21.63], [2.439, 4.697, 22.108], [9.412, 4.938, 20.007], [2.811, 2.254, 19.187], [0.729, 2.95, 18.07], [6.096, 3.778, 18.23], [5.754, 2.137, 19.39], [9.434, 4.695, 22.11], [7.674, 6.106, 21.63], [9.4, 3.755, 18.354], [4.189, 0.779, 19.503], [10.786, 10.717, 17.902], [5.931, 4.699, 22.112], [2.44, 3.262, 23.637], [9.445, 7.535, 19.877], [2.438, 8.512, 23.638], [9.298, 10.248, 19.998], [2.556, 7.272, 19.562], [5.727, 3.89, 16.271], [7.693, 8.83, 21.827], [4.679, 10.217, 17.893], [5.933, 6.067, 23.59], [6.058, 10.138, 19.972], [4.176, 0.85, 21.625], [9.482, 2.242, 19.787], [5.939, 9.941, 22.109], [5.931, 3.26, 23.637], [5.962, 0.959, 15.121], [4.189, 8.826, 21.819], [7.68, 10.356, 17.789], [4.183, 2.11, 23.206], [4.286, 10.07, 15.84], [4.185, 3.574, 21.811], [6.085, 4.939, 19.975], [7.687, 7.359, 23.214], [0.691, 8.83, 21.817], [0.693, 6.107, 21.625], [7.681, 3.58, 21.817], [0.824, 1.267, 19.448], [0.691, 7.363, 23.208], [2.44, 9.948, 22.11], [4.192, 6.103, 21.628], [6.083, 8.822, 18.281], [4.806, 6.161, 13.525], [4.191, 4.642, 18.328], [7.684, 2.113, 23.208], [9.443, 8.509, 23.64], [6.053, 7.455, 19.813], [7.785, 2.57, 17.99], [2.554, 7.871, 17.669], [3.234, 5.582, 15.07], [2.685, 3.766, 16.262], [6.114, 8.959, 16.076], [3.434, 1.326, 16.458], [8.863, 6.636, 16.183], [2.039, 4.801, 19.746], [2.52, 9.36, 16.66], [7.876, 7.73, 17.92], [3.904, 2.579, 14.206], [2.609, 8.755, 13.641], [7.898, 8.284, 14.456], [2.295, 6.355, 16.854], [5.834, 7.53, 14.218], [1.318, 1.925, 14.947], [8.396, 2.14, 12.778], [0.82, 10.445, 15.65], [7.036, 6.903, 12.61], [2.449, 3.777, 18.228], [10.241, 5.558, 17.674], [10.217, 3.714, 13.673], [5.234, 6.016, 11.354]]}, "notes_on_the_results": {"known_limit": "Where our DFT code holds a lanthanide's 4f shell in the core, it uses pslibrary's PAW files with an added f projector. That projector was set by agreement with VASP, so a repeat in VASP isn't wholly independent. "}, "run_times": ["melt and quench of 2 cells with the learned potential PET-MAD, 64 runs (166 atoms): 2,041 to 7,983 s each on 4 vCPUs (AMD EPYC, Intel Xeon).", "r²SCAN relaxation in our DFT code, 128 runs (166 atoms): 125 to 1,268 s each on 16 vCPUs (AMD EPYC, Intel Xeon).", "HSE06 single point in our DFT code, 4 runs (166 atoms): 578 to 921 s each on 16 vCPUs (AMD EPYC, Intel Xeon)."]}